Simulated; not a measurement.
{"formula": "ScRu2Al", "space_group": "P4/mmm", "property": "Bader charges", "method": {"name": "r²SCAN, with Bader's analysis of the density", "program": "our DFT code", "known_error": "In our tests on over 100 crystals, our DFT code's and VASP's mean charges of an element differed by 0.01 e in the median, and by about 0.3 e at most, in perchlorates, where our DFT code's match a calculation with all the electrons."}, "notes": ["A Bader charge is not an oxidation state: in a salt it's usually smaller, and in an alloy it also counts how the atoms share the space.", "Our own script averages the atoms' charges, and gives any maximum of the density on a bond between two like atoms of a non-metal or metalloid to those atoms.", "Electrons between the atoms, as in an electride, count as an atom's unless the density has a maximum there."], "caution": "The crystal's structure or ground state is in some doubt; see the notes after the results.", "values": {"mean_charges_e": {"Sc": 1.49, "Ru": -1.58, "Al": 1.66}, "mean_basin_volumes_Å3": {"Sc": 9.2, "Ru": 21.4, "Al": 7.0}}, "structure": {"cell": {"a": 4.336, "c": 3.136}, "sites": [["Sc", "1a", 0, 0, 0], ["Ru", "2e", 0, 0.5, 0.5], ["Al", "1c", 0.5, 0.5, 0]], "relaxed_in": "r²SCAN", "starting_structure": "a calculated one from the Alexandria database"}, "ground_state": {"method": "r²SCAN", "program": "our DFT code", "energy_above_hull_meV_per_atom": 8, "magnetic_order": "none"}, "notes_on_the_results": {"notes": ["The remaining notes are on the crystal's structure and ground state.", "Learned potentials relaxed some other structures of this formula and put them higher, and DFT didn't calculate them, so one may still be lower."]}, "run_times": {"this_property": ["Our DFT code, r²SCAN single point with Bader charges (4 atoms, 3,388 k-points): 18 s on 4 vCPUs (AMD EPYC)."]}}